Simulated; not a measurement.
{"molecule": "ZrH2Cl2", "what": "The cross section and rate for the ionisation of dichlorodihydridozirconium by electrons, with its polarisability, in the gas", "formula": "H2Cl2Zr", "about": "Each species is calculated as one molecule in vacuum, in its lowest form found. Molecules are chosen to fill series, and some have never been made.", "series": ["The ions of MH2Cl2, in the gas", "The ions of ZrCl2X2, in the gas", "The ions of ZrHₙCl2, in the gas", "The ions of ZrH₄₋ₙClₙ, in the gas", "The ions of ZrH2Clₙ, in the gas"], "method": {"structure": "The lowest form found of the neutral, a singlet, from starts that the learned potential OrbMol-v2 proposed. It was relaxed in ωB97X-D3(BJ), in PySCF.", "cross_section": "The binary-encounter-Bethe (BEB) model of Kim and Rudd (Phys. Rev. A 50, 3954), a formula with no fitted constant, on the binding and kinetic energies of Hartree–Fock orbitals from PySCF 2.15.1. Those are in def2-TZVP. The level with the largest share (99%) of the orbital that ωB97X-D3(BJ)'s ion lacks is moved to ωB97M-V's vertical ionisation energy, as is any that lies above that, and the others keep Hartree–Fock's energies, which are often too deep. The rates depend strongly on those levels, so they're rougher than the peak. It's the total over all the ions that a collision gives, but leaves out excitation followed by autoionisation. Orbitals of like energies are listed together. Atoms beyond Ne have that basis uncontracted, and SBKJC core potentials, after Huo and Kim (Chem. Phys. Lett. 319, 576). Ionisation from those cores is left out.", "on_G₀W₀'s_levels": "The same sum, on ωB97X-D3(BJ)'s orbitals in that basis, with their binding energies from PySCF's G₀W₀ (density-fitted, by analytic continuation), and with no level moved. Each estimates a band of the photoelectron spectrum, without spin–orbit coupling, though beyond about 20 eV a real band often breaks up into satellites. Levels that DFT puts deeper than 40 eV only keep DFT's energies, and are marked so. A level's make-up is Löwdin's, in the free atoms' orbitals.", "dipole_and_polarisability": "ωB97M-V without its VV10 term, in PySCF, with all electrons in x2c-TZVPPall and diffuse functions. The polarisability is the electronic part alone, from the dipole in small static fields."}, "checks_against_measurements": ["On 1 measured peak cross section of a transition metal's compound, BEB on Hartree–Fock's levels is off by 0.30 Å² (2.0%), but that is too few to judge. BEB on G₀W₀'s levels is off by 9.7%.", "The rates, and the cross sections away from the peak, aren't checked.", "On 23 measured first photoelectron bands of transition metals' compounds (mostly closed shells), G₀W₀ is off by a mean of 0.25 eV (2.6%) and at most 0.7 eV, which passes the limit of 5% that was set beforehand. Their deeper levels aren't checked.", "On 16 measured polarisabilities (of hydrides, halides, three metallocenes and OsO4), ωB97M-V is off by a mean of 0.31 Å³ (3.6%), which passes the limit of 6% that was set beforehand, as do its trends. It had no case like this one, so this counts as unchecked."], "vertical_ionisation_energy_eV": {"ωB97M-V": 11.26, "PBE0-D3(BJ)": 10.92, "r²SCAN-D4": 10.72, "B2GP-PLYP-D3(BJ)": 11.1, "CCSD(T)": 11.19}, "Hartree–Fock_orbitals_[binding_eV,kinetic_eV,electrons]": [[12.3, 20.5, 2, "moved to the ionisation energy"], [12.5, 17.2, 2], [13.0, 23.1, 2], [13.4, 22.4, 4], [13.6, 21.8, 2], [14.3, 26.8, 2], [14.6, 24.6, 2], [29.5, 16.2, 4], [43.4, 40.7, 6], [70.8, 27.8, 2]], "BEB_cross_section_Å²": {"12 eV": 0.0909, "15 eV": 1.3, "20 eV": 4.28, "30 eV": 7.84, "50 eV": 10.4, "70 eV": 10.9, "100 eV": 10.5, "200 eV": 8.12, "500 eV": 4.68, "1000 eV": 2.82}, "its_peak": {"eV": 70, "Å²": 10.9}, "BEB_rate_coefficient_for_Maxwellian_electrons_m³_per_s": {"kT = 2 eV": {"value": 1.7e-16, "with_the_methods'_highest_and_lowest_ionisation_energies": [1.7e-16, 2e-16]}, "kT = 3 eV": {"value": 1.8e-15, "with_the_methods'_highest_and_lowest_ionisation_energies": [1.8e-15, 2e-15]}, "kT = 5 eV": {"value": 1.4e-14, "with_the_methods'_highest_and_lowest_ionisation_energies": [1.4e-14, 1.5e-14]}, "kT = 10 eV": {"value": 7.7e-14, "with_the_methods'_highest_and_lowest_ionisation_energies": [7.7e-14, 7.9e-14]}}, "on_G₀W₀'s_levels": {"G₀W₀_levels_[binding_eV,kinetic_eV,electrons,make-up]": [[11.3, 21.5, 2, "60% H 1s, 28% Zr 4d"], [11.6, 17.8, 2, "60% H 1s"], [12.4, 23.5, 2, "98% Cl 3p"], [12.7, 22.8, 4, "87% Cl 3p"], [12.9, 22.1, 2, "86% Cl 3p"], [13.4, 27.2, 2, "83% Cl 3p"], [13.7, 24.9, 2, "83% Cl 3p"], [24.8, 16.2, 4, "90% Cl 3s"], [38.5, 40.6, 6, "97% Zr 4p"], [62.4, 27.9, 2, "97% Zr 4s", "DFT's"]], "BEB_cross_section_Å²": {"12 eV": 0.123, "15 eV": 1.91, "20 eV": 5.13, "30 eV": 8.98, "50 eV": 11.7, "70 eV": 12.1, "100 eV": 11.6, "200 eV": 8.9, "500 eV": 5.1, "1000 eV": 3.06}, "its_peak": {"eV": 68, "Å²": 12.1}, "BEB_rate_coefficient_for_Maxwellian_electrons_m³_per_s": {"kT = 2 eV": 2.4e-16, "kT = 3 eV": 2.4e-15, "kT = 5 eV": 1.7e-14, "kT = 10 eV": 8.9e-14}, "agreement": "Its first level, at 11.32 eV, is 1% above ωB97M-V's vertical ionisation energy. Its peak is 11% above that on Hartree–Fock's levels, and its rate at kT = 3 eV is 30% above theirs."}, "in_ωB97M-V": {"dipole_moment_D": 0.27, "mean_polarisability_Å³": 10.9}, "atoms_in_ωB97X-D3(BJ)_Å": "Zr 0.000 0.000 0.000; H -0.139 1.362 -1.219; H -1.026 0.401 1.465; Cl 2.210 -0.129 0.681; Cl -0.870 -1.918 -0.963", "run_times": ["ωB97X-D3(BJ) relaxations of a neutral species, with its vibrations, and its single points in four functionals and with spin–orbit coupling, and its ions at that structure, its Hartree–Fock orbitals and its dipole in small fields, in PySCF (5 atoms): 289 s on 4 vCPUs (AMD EPYC).", "ωB97X-D3(BJ) single points of a neutral and its cation, with the neutral's Hartree–Fock orbitals and G0W0 levels, in PySCF (5 atoms): 50 s on 4 vCPUs (Intel Xeon)."]}